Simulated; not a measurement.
{"formula": "KCaF3", "space_group": "Pnma", "property": "Bader charges", "method": {"name": "r²SCAN, with Bader's analysis of the density", "program": "our DFT code", "known_error": "In our tests on over 100 crystals, our DFT code's and VASP's mean charges of an element differed by 0.01 e in the median, and by about 0.3 e at most, in perchlorates, where our DFT code's match a calculation with all the electrons."}, "notes": ["A Bader charge is not an oxidation state: in a salt it's usually smaller, and in an alloy it also counts how the atoms share the space.", "Our own script averages the atoms' charges, and gives any maximum of the density on a bond between two like atoms of a non-metal or metalloid to those atoms.", "The remaining notes are on the crystal's structure and ground state.", "The gap of a halide in r²SCAN is typically 25 to 35% too narrow, by our tests."], "caution": "The crystal's structure or ground state is in some doubt; see the notes after the results.", "structure": {"cell": {"a": 6.227, "b": 8.697, "c": 6.113}, "sites": [["K", "4c", 0.0422, 0.25, 0.4891], ["Ca", "4a", 0, 0, 0], ["F", "4c", 0.4719, 0.25, 0.5831], ["F", "8d", 0.2096, 0.5443, 0.708]], "relaxed_in": "r²SCAN", "starting_structure": "a calculated one from the Materials Project"}, "values": {"mean_charges_e": {"K": 0.89, "Ca": 1.66, "F": -0.85}, "mean_basin_volumes_Å3": {"K": 19.6, "Ca": 11.5, "F": 17.2}}, "ground_state": {"method": "r²SCAN", "program": "our DFT code", "energy_above_hull_meV_per_atom": 1, "magnetic_order": "none"}, "notes_on_the_results": {"notes": ["The remaining notes are on the crystal's structure and ground state.", "Learned potentials relaxed some other structures of this formula and put them higher, and DFT didn't calculate them, so one may still be lower."]}, "run_times": {"this_property": ["Our DFT code, r²SCAN single point with Bader charges (20 atoms, 120 k-points): 17 s on 4 vCPUs (AMD EPYC)."]}}